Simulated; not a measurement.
{"formula": "VIr3", "space_group": "Pm-3m", "property": "core-level shift in X-ray photoemission", "of": {"line": "V 2p", "reference": "vanadium, in space group 229"}, "method": {"name": "r²SCAN without spin–orbit coupling, with a core electron lifted to the Fermi level on one atom in a supercell of 32 atoms, and the valence electrons relaxed (ΔSCF). Our own script subtracts the reference crystal's result", "program": "VASP 6.6.1", "known_error": "In our tests on 43 lines of metals it missed the measured shifts by 0.3 eV on average, and Pd's and Pt's in intermetallics were about 0.6 too high."}, "notes": ["A positive shift is a higher binding energy than the reference's. The initial-state part is from the level's depth in the ground state, and the screening part is positive where the hole is screened less well than in the reference. Satellites, vibrations and surfaces are left out.", "The level's depth is from the crystal's own cell, and the screening part from two runs of the supercell with the same settings, with the hole and without. There the hole's atom is a species of its own, and the others may have softer PAW files.", "The reference was calculated at its measured structure.", "The remaining notes are on the crystal's structure and ground state.", "A real form can lie above another if it is made at high pressure or temperature. DFT can also misrank two forms, as r²SCAN puts rutile above anatase, and hcp Co above bcc."], "caution": "The crystal's structure or ground state is in some doubt; see the notes after the results.", "structure": {"cell": {"a": 3.809}, "sites": [["V", "1a", 0, 0, 0], ["Ir", "3c", 0, 0.5, 0.5]], "relaxed_in": "r²SCAN", "starting_structure": "a measured one from the Crystallography Open Database"}, "values": {"binding_energy_from_the_fermi_level_eV": 513.58, "binding_energy_shift_eV": 1.48, "initial_state_part_eV": 1.59, "screening_part_eV": -0.11, "counted_from": "the Fermi level", "reference_counted_from": "the Fermi level"}, "ground_state": {"method": "r²SCAN", "program": "our DFT code", "energy_above_hull_meV_per_atom": 19, "magnetic_order": "none"}, "notes_on_the_results": {"notes": ["The remaining notes are on the crystal's structure and ground state.", "The crystal lies 19 meV per atom above another structure of this formula, one from the Materials Project in space group P6_3/mmc."]}, "run_times": {"this_property": ["VASP, r²SCAN ground state with its core levels, 2 runs: 14 s (1 atom, 25×25×25 k-mesh) and 83 s (4 atoms, 4,000 k-points) on 16 vCPUs.", "VASP, r²SCAN ΔSCF core-level binding energy from a ground state and a core-hole run, 2 runs: 2.9 min (27 atoms, 4×4×4 k-mesh) and 7.2 min (32 atoms, 54 k-points) on 16 vCPUs (AMD EPYC).", "Together these used 3.1 vCPU-hours.", "Its runs, timed or not, include those on its reference."]}}